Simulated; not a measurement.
{"formula": "Y5In", "space_group": "Cm", "property": "relaxed structure and formation energy", "method": {"name": "r²SCAN", "program": "dft", "known_error": "On alloys and other crystals with few anions or none in our tests, it missed measured formation enthalpies by 0.05 eV per atom and volumes by 1.5% on average. Its competing phases and elements may have used any of our builds. Put on one zero, their energies agreed within 0.13 meV per atom in nine of ten, but about one magnetic run in fifty ended in another state."}, "notes": ["A learned potential took the relaxation's first steps, and DFT finished it. No distortion of lower symmetry was looked for, except any that an order of spins or orbitals brings, so the crystal may be unstable against one.", "The hull is built from a list of measured and predicted phases of these elements, in the same method. Most of those were relaxed by a learned potential and then loosely by DFT, which in a few left the potential's cell as it was.", "In our tests the cohesive energies of 22 transition metals missed by 0.4 eV per atom on average, and a compound carries its elements' errors in proportion.", "The states at the Fermi level are averaged over about 0.1 eV.", "A label such as Y1 counts that element's sites, in the structure's order.", "The formation energy is relative to hcp Y (ferromagnetic in r²SCAN, unlike the real metal; the moments lower that metal by about 40 meV per Y atom) and tetragonal In.", "r²SCAN can give a metal moments that are too large, or that the real one lacks, and can choose the wrong order."], "structure": {"cell": {"a": 12.812, "b": 3.656, "c": 8.32, "beta": 107.03}, "sites": [["Y", "2a", 0, 0, 0], ["Y", "2a", 0.0168, 0, 0.6051], ["Y", "2a", 0.2992, 0, 0.6957], ["Y", "2a", 0.3472, 0, 0.2382], ["Y", "2a", 0.6357, 0, 0.344], ["In", "2a", 0.6952, 0, 0.9322]], "relaxed_in": "r²SCAN", "before_relaxation": {"source": "a calculated one from the Alexandria database", "space_group": "Cm", "cell": {"a": 12.747, "b": 3.596, "c": 8.264, "beta": 104.81}, "sites": [["Y", "2a", 0, 0, 0], ["Y", "2a", 0.03, 0, 0.6121], ["Y", "2a", 0.3095, 0, 0.6874], ["Y", "2a", 0.3616, 0, 0.2563], ["Y", "2a", 0.6431, 0, 0.3402], ["In", "2a", 0.7075, 0, 0.9471]]}}, "values": {"formation_energy_eV_per_atom": -0.183, "energy_above_hull_meV_per_atom": 64, "cohesive_energy_eV_per_atom": 4.02, "band_gap_eV": 0.0, "states_at_fermi_level_per_eV_per_atom": 0.64, "unenhanced_sommerfeld_coefficient_mJ_per_K2_per_mol_of_atoms": 1.5, "density_g_per_cm3": 4.99, "volume_Å3_per_atom": 31.05, "magnetic_order": "antiferromagnetic", "kind_of_order_is_decided_in_this_method": true, "net_moment_μB_per_formula_unit": 0.0, "dimensions_of_bonding": 3, "is_polar": true, "nearest_neighbours_Å": {"Y–In": 3.24, "Y–Y": 3.36}, "neighbours": {"Y1": "3 In (2 at 3.28 and 1 at 3.78 Å) and 9 Y at 3.36 to 3.66 Å", "Y2": "10 Y at 3.36 to 3.67 Å and 2 In at 3.51 Å [anticuboctahedron]", "Y3": "2 In at 3.24 Å and 10 Y at 3.47 to 4.03 Å", "Y4": "2 In at 3.27 Å and 10 Y at 3.54 to 4.03 Å", "Y5": "11 Y at 3.41 to 3.66 Å and 1 In at 3.72 Å [anticuboctahedron]", "In": "10 Y at 3.24 to 3.78 Å and 2 In at 3.66 Å [anticuboctahedron]"}, "lowest_mixture_of_other_formulas": [{"formula": "Y2In", "space_group": "P6_3/mmc", "share_of_atoms": 0.5, "formation_energy_eV_per_atom": -0.495, "structure_is_from": "the Materials Project"}, {"formula": "Y", "share_of_atoms": 0.5}], "energy_above_that_mixture_meV_per_atom": 64}, "notes_on_the_results": {"notes": ["Another structure of this formula, one from Alexandria in space group Cmmm, lies 2 meV per atom above the crystal, which counts as a tie, and its volume is about 2% smaller."]}, "run_times": {"relaxation_and_ground_state": ["The learned potential PET-MAD, first guess at the structure, which DFT may not use (6 atoms): 14 s on 4 vCPUs (AMD EPYC).", "r²SCAN single point, 7 runs (6 atoms): from 26 s (200 k-points, light settings) to 94 s (240 k-points, spin-polarised, light settings) on 4 vCPUs (Intel Xeon), summing to 8.2 min.", "r²SCAN single point, 9 runs (spin-polarised): from 49 s (12 atoms, 100 k-points, light settings) to 7.2 min (24 atoms, 60 k-points, light settings) on 16 vCPUs (Intel Xeon), summing to 22 min.", "r²SCAN relaxation, 2 runs (spin-polarised): 95 s (12 atoms, 120 k-points, 6 steps) and 2.0 min (6 atoms, 225 k-points, 7 steps) on 16 vCPUs (Intel Xeon).", "r²SCAN single point with band energies (12 atoms, 240 k-points, bands at 183 k-points, spin-polarised): 2.1 min on 16 vCPUs (Intel Xeon).", "Together these used 8.1 vCPU-hours."]}}